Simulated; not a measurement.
{"formula": "La3SbN", "space_group": "Cmmm", "property": "relaxed structure and formation energy", "method": {"name": "r²SCAN+rVV10", "program": "dft"}, "notes": ["A learned potential took the relaxation's first steps, and DFT finished it. No distortion of lower symmetry was looked for, except any that an order of spins or orbitals brings, so the crystal may be unstable against one.", "The values with spin–orbit coupling rest on a further run, with no atom moved and the spins started along c. All the others leave it out.", "The hull is built from a list of measured and predicted phases of these elements, in the same method. Most of those were relaxed by a learned potential and then loosely by DFT, which in a few left the potential's cell as it was.", "The states at the Fermi level are averaged over about 0.1 eV.", "A label such as La1 counts that element's sites, in the structure's order.", "The formation energy is relative to double hcp La, rhombohedral Sb and N₂ molecules."], "caution": "Some of these results are doubtful; see the notes after them.", "structure": {"cell": {"a": 6.96, "b": 15.076, "c": 4.972}, "sites": [["La", "4e", 0.25, 0.25, 0], ["La", "4g", 0.252, 0, 0], ["La", "4j", 0, 0.1384, 0.5], ["Sb", "4j", 0, 0.3639, 0.5], ["N", "4i", 0, 0.1126, 0]], "relaxed_in": "r²SCAN+rVV10", "before_relaxation": {"source": "a calculated one from the Alexandria database", "space_group": "Cmmm", "cell": {"a": 6.986, "b": 15.189, "c": 4.995}, "sites": [["La", "4e", 0.25, 0.25, 0], ["La", "4g", 0.2496, 0, 0], ["La", "4j", 0, 0.1382, 0.5], ["Sb", "4j", 0, 0.3647, 0.5], ["N", "4i", 0, 0.1158, 0]]}}, "values": {"formation_energy_eV_per_atom": -1.254, "energy_above_hull_meV_per_atom": 45, "cohesive_energy_eV_per_atom": 5.31, "band_gap_eV": 0.0, "states_at_fermi_level_per_eV_per_atom": 0.6, "unenhanced_sommerfeld_coefficient_mJ_per_K2_per_mol_of_atoms": 1.42, "density_g_per_cm3": 7.03, "volume_Å3_per_atom": 26.08, "magnetic_order": "antiferromagnetic", "kind_of_order_is_decided_in_this_method": true, "net_moment_μB_per_formula_unit": 0.0, "formation_energy_with_spin_orbit_eV_per_atom": -1.254, "band_gap_with_spin_orbit_eV": 0.0, "states_at_fermi_level_with_spin_orbit_per_eV_per_atom": 0.6, "dimensions_of_bonding": 3, "is_polar": false, "nearest_neighbours_Å": {"La–N": 2.44, "La–Sb": 3.4}, "neighbours": {"La1": "2 N at 2.71 Å (180° apart), 8 La (4 at 3.47, 2 at 3.48 and 2 at 3.77 Å) and 4 Sb at 3.49 Å", "La2": "2 N at 2.44 Å (88° apart), 8 La at 3.45 to 3.77 Å and 4 Sb at 3.66 Å", "La3": "2 N at 2.52 Å (162° apart), 3 Sb (1 at 3.40 and 2 at 3.48 Å) and 8 La (4 at 3.47 and 4 at 3.69 Å)", "Sb": "11 La at 3.40 to 3.66 Å", "N": "6 La (2 at 2.44, 2 at 2.52 and 2 at 2.71 Å) [NLa₆ octahedron, uneven bonds, angles 80 to 96°]"}, "lowest_mixture_of_other_formulas": [{"formula": "La2Sb", "space_group": "I4/mmm", "share_of_atoms": 0.45, "formation_energy_eV_per_atom": -1.091, "structure_is_from": "the Materials Project"}, {"formula": "La4N3", "space_group": "R-3m", "share_of_atoms": 0.35, "formation_energy_eV_per_atom": -1.388, "structure_is_from": "OQMD"}, {"formula": "La2SbN", "space_group": "P4/nmm", "share_of_atoms": 0.2, "formation_energy_eV_per_atom": -1.608, "structure_is_by_analogy": true}], "energy_above_that_mixture_meV_per_atom": 45}, "notes_on_the_results": {"notes": ["Another structure of this formula, one from OQMD in space group P6_3/mmc, lies 25 meV per atom below the crystal. That structure has a formation energy of −1.279 eV per atom and 25.7 Å³ per atom, and is listed with 10 atoms in its primitive cell. On its own mesh of k-points, that structure's gap is zero in r²SCAN+rVV10 (a full calculation may find another magnetic order, and a gap that differs by about 1 eV).", "Only some starts reach its moments, and DFT often gives such a metal moments that the real one lacks, so this one's may not be real."], "on_the_method": {"known_error": "On compounds with a large volume per atom in our tests, it missed measured formation enthalpies by 0.06 eV per atom and volumes by 1.7% on average. Its competing phases and elements may have used any of our builds. Put on one zero, their energies agreed within 0.13 meV per atom in nine of ten, but about one magnetic run in fifty ended in another state."}}, "run_times": {"relaxation_and_ground_state": ["The learned potential PET-MAD, first guess at the structure, which DFT may not use (10 atoms): 14 s on 4 vCPUs (AMD EPYC).", "r²SCAN+rVV10 single point, 5 runs (10 atoms): from 14 s (120 k-points, light settings) to 58 s (120 k-points, spin-polarised, light settings) on 4 vCPUs (Intel Xeon), summing to 3.2 min.", "r²SCAN+rVV10 single point, 11 runs: from 12 s (10 atoms, 320 k-points) to 94 s (20 atoms, 192 k-points, spin-polarised) on 16 vCPUs (Intel Xeon), summing to 6.8 min.", "r²SCAN+rVV10 relaxation, 4 runs: from 14 s (10 atoms, 144 k-points, 5 steps) to 2.3 min (20 atoms, 192 k-points, spin-polarised, 4 steps) on 16 vCPUs (Intel Xeon), summing to 4.4 min.", "r²SCAN+rVV10 single point with band energies (20 atoms, 192 k-points, bands at 152 k-points, spin-polarised): 67 s on 16 vCPUs (AMD EPYC).", "r²SCAN+rVV10 single point with density of states (20 atoms, 36 k-points, 288-point k-mesh for the density of states, spin-polarised): 78 s on 16 vCPUs (Intel Xeon).", "r²SCAN+rVV10+SOC single point with density of states (20 atoms, 36 k-points, 288-point k-mesh for the density of states): 8.2 min on 16 vCPUs (Intel Xeon).", "Together these used 6.1 vCPU-hours."]}}